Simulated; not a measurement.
{"formula": "ZnGaAlTe2Se2", "space_group": "P1", "property": "effective masses", "method": {"name": "r²SCAN+rVV10 without spin–orbit coupling or phonons, as the bare bands' conductivity masses, averaged over each edge's carriers at 300 K", "program": "The DFT code and BoltzTraP2 26.3.1", "known_error": "In our tests against HSE06 with spin–orbit coupling, r²SCAN's mean masses were 8% off for the electrons of 12 semiconductors and 13% off for the holes of nine, which were mostly too light."}, "notes": ["A carrier's mass is the harmonic mean over directions.", "The distance to the next band is the least at one k-point, among the states within 0.1 eV of the edge.", "Spin–orbit coupling on its heavy atoms can change the masses markedly.", "Coordinates of k are in the reciprocal axes of the conventional cell.", "The remaining notes are on the crystal's structure and ground state.", "The gap in r²SCAN+rVV10 is typically 20 to 30% too narrow, by our tests.", "With spin–orbit coupling a gap in r²SCAN+rVV10 is usually too narrow, so it needn't be nearer the real one than the gap without."], "values": {"electron_mass_mₑ": 0.49, "electron_masses_by_direction_mₑ": {"at 15° from [1−11]": 0.34, "at 13° from a": 0.55, "at 19° from [011]": 0.7}, "electron_density_of_states_mass_mₑ": 0.48, "effective_density_of_conduction_states_at_300_K_per_cm3": 8.4e+18, "conduction_bottom_at": "zone-boundary point k = (0, 0, 0.5)", "distance_to_the_next_conduction_band_eV": 0.57, "hole_mass_mₑ": 0.52, "hole_masses_by_direction_mₑ": {"at 15° from [1−11]": 0.21, "at 7° from a": 1.1, "at 18° from the normal to the ac plane": 7.4}, "hole_density_of_states_mass_mₑ": 1.3, "effective_density_of_valence_states_at_300_K_per_cm3": 3.9e+19, "valence_top_at": "Γ", "distance_to_the_next_valence_band_eV": 0.15}, "structure": {"cell": {"a": 5.723, "b": 5.797, "c": 6.937, "alpha": 113.61, "beta": 113.95, "gamma": 90.07}, "sites": [["Zn", "1a", 0, 0, 0], ["Ga", "1a", 0.2709, 0.7668, 0.4972], ["Al", "1a", 0.4984, 0.5383, 0.9952], ["Te", "1a", 0.1018, 0.1502, 0.7266], ["Te", "1a", 0.8674, 0.3909, 0.2687], ["Se", "1a", 0.3927, 0.8989, 0.2526], ["Se", "1a", 0.6297, 0.6305, 0.741]], "relaxed_in": "r²SCAN+rVV10", "starting_structure": "a calculated one from the Open Quantum Materials Database"}, "ground_state": {"method": "r²SCAN+rVV10", "program": "dft", "energy_above_hull_meV_per_atom": 45, "magnetic_order": "none"}, "run_times": {"this_property": ["r²SCAN+rVV10 single point with band energies, 5 runs (7 atoms, 4×4×4 k-mesh): from 11 s to 14 s (both of those: bands at 320 k-points) on 16 vCPUs (AMD EPYC), summing to 63 s.", "BoltzTraP2, band interpolation and Boltzmann transport (7 atoms, 4 bands, 682 irreducible k-points): 12 s on 4 vCPUs (AMD EPYC).", "Together these used 18 vCPU-minutes."]}}